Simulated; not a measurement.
{"what": "the O 1s XPS line, atom by atom", "series": ["the O 1s line in this stack, by the atom's bonds and depth, with typical atoms of the commonest and the most unlike bondings", "the O 1s line of a film, from that of the SnO beside it, by the film", "the O 1s line of O in each bonding at an interface, from that of the SnO there, by the stack"], "stack": "amorphous Al₂O₃ on SnO(001)", "model": "The clean cell has 221 atoms and is 10.7 × 10.7 Å in the plane. It repeats 15 Å of SnO and 13 Å of amorphous Al₂O₃, with no vacuum. The periodic stack has 15 Å of SnO(001), at its own lattice, and 13 Å of amorphous Al₂O₃, with two abrupt interfaces and no hydrogen. The glass was melted and quenched between the crystal's faces, with springs to keep the crystal whole, on the learned potential NEP89, and then annealed on the learned potential PET-MAD, while a restraint kept the layers from polarising along the normal. This one was chosen from 8 that r²SCAN+rVV10 relaxed, by their energies, gaps, built-in fields and odd coordinations. r²SCAN+rVV10 aged it by keeping whichever of 350 local disturbances lowered it, and relaxed its atoms and its period. Every Sn keeps its four O neighbours, and the outer ones' lone pairs face the glass. Three of those bond to Al, at 2.65 to 2.96 Å, and no other bond crosses. The disorder of so small a cell leaves a built-in field of about 0.2 V/nm in the SnO, in r²SCAN+rVV10. It is one model of many possible local structures.", "method": "XPS binding energies by ΔSCF in VASP 6.6.1, with plane waves to 420 eV and PAW potentials, in the screened hybrid HSE06, the meta-GGA r²SCAN and the GGA PBEsol, each self-consistent. A binding energy is the total energy with one core electron taken from one atom, less the ground state's, with the atoms held. The valence electrons relax about the hole. The hole is spherical and has no spin, and the other core electrons are frozen, so there are no multiplets, spin–orbit splittings, satellites or widths. The structures were relaxed beforehand in our DFT code's HSE06 with D3(BJ). The runs have the one k-point (¼, ¼, ¼). The electron leaves the cell, and the hole's periodic images are removed by this study's own solution of Komsa and Pasquarello's model, with the layers' calculated optical permittivities. That leaves a lone hole at its nearest interface, with the thick layer on each side going on for ever, and with any layer of under 8.5 Å between them as it is. No layer has free carriers. The PAW files are Al_GW, O and Sn_d. VASP's warning from BRMIX comes once, as a charged cell's run starts from neutral atoms' densities, and is harmless there. Where mixing didn't settle, a run went on by direct minimisation, and any error from FEXCP is that first try's.", "known_errors": "Against measurements, this study's HSE06 values (r²SCAN's at metals) were off on average by 0.32 eV (28.4%) in 55 shifts of atoms at interfaces or defects (with the right sign in 50 of the 51 of 0.3 eV or more), 0.33 eV (12.1%) in 16 shifts between layers (with the right sign in 16 of the 16 of 0.3 eV or more) and 0.42 eV (42% of a typical shift of 1 eV) in 38 lines counted from another element's or from a metal's Fermi level. Our marks are 25% with nine right signs in ten for each of the first two groups, and 0.5 eV for the third. By those, the first misses. Without GeO₂'s values, whose miss led us to change Ge's PAW file, the first group was 0.29 eV (26.6%) off, and the first misses. 49 more measured values have no calculated one. A measured peak's assignment to a bonding is itself often inferred, and some were measured on another shell, as Ga's and Ge's 3d. Of the shifts in the first two groups, O's 12 were 0.50 eV (32.1%) off. As a test of the frozen core, HSE06's shifts between gas molecules were set against all-electron ΔSCF in PySCF: O 1s was, on average over 15 shifts, 0.02 eV (1%) off. In r²SCAN, a cell of twice the area moved six shifts in three clean stacks by up to 0.04 eV (4% of a shift of 1 eV), and a 4 × 4 mesh of k-points by up to 0.01. A shift between two layers includes this model's interface dipole. Its error can only be judged from the band offsets, which have the functional's own error too.", "conventions": "A shift is positive where the binding energy is higher, and counts from a layer's mean line in the clean stack: O 1s from that of the SnO. A mean line is that of the layer's regular inner atoms, with their mean initial state and the mean screening of up to three of them. A shift's initial-state part is that of the core's Kohn–Sham level in the ground state, and its final-state part is the rest, which comes from how the hole is screened. Each binding energy is calculated as a difference from the same line in a gas, and put on an absolute scale by the measured O 1s at 539.9 eV in H₂O (as given in Huang, J. Chem. Theory Comput., 20, 7990, 2024). A shift uses no measured value. The valence edge of SnO is its bulk's, at the layer's middle in the clean stack, in each functional's own bands, and a crystal's includes spin–orbit coupling. Its distance from this cell's last filled level is our DFT code's, with r²SCAN's for PBEsol. A measurement from the Fermi level is higher by that level's height over the edge. An IAO charge is an atom's charge in our DFT code's intrinsic atomic orbitals, in HSE06, without the hole. Atoms keep their numbers in the clean stack. A depth counts from the plane that divides two layers, which an interface's own atoms can lie on either side of. Interface 1 is SnO(001) under amorphous Al₂O₃. Interface 2 is SnO(001) over amorphous Al₂O₃.", "mean_lines": [{"line": "O 1s", "layer": "SnO", "inner_atoms": 18, "of_which_a_hole_counts_in_the_mean": 1, "shift_eV": "the zero", "O 1s binding energy from the valence edge of SnO, eV": {"HSE06": 530.23, "r²SCAN": 530.49, "PBEsol": 530.59}, "standard_deviation_of_their_initial_state_shifts_in_PBEsol_eV": 0.02, "slope_of_the_layer's_initial_state_shifts_along_z_in_PBEsol_eV_per_nm": 0.2, "part of the line that is screening by the other layers, in the continuum model, eV": 0.03}, {"line": "O 1s", "layer": "amorphous Al₂O₃", "inner_atoms": 45, "of_which_a_hole_counts_in_the_mean": 3, "shift_eV": {"HSE06": 1.42, "r²SCAN": 1.38}, "O 1s binding energy from the valence edge of SnO, eV": {"HSE06": 531.65, "r²SCAN": 531.87, "PBEsol": 531.95}, "standard_deviation_of_their_initial_state_shifts_in_PBEsol_eV": 0.4, "slope_of_the_layer's_initial_state_shifts_along_z_in_PBEsol_eV_per_nm": 0.02, "part of the line that is screening by the other layers, in the continuum model, eV": -0.11}], "atoms_with_a_hole": [{"atom": "O54", "place": "7.6 Å into the SnO from interface 1", "bonds_angstrom": {"Sn32": 2.184, "Sn22": 2.189, "Sn28": 2.242, "Sn23": 2.242}, "iao_charge": -0.84, "O 1s shift, eV": {"HSE06": 0.0, "r²SCAN": 0.01, "PBEsol": 0.0}, "parts_of_PBEsol's_shift_eV": {"initial_state": 0.0, "final_state": 0.0}}, {"atom": "O199", "place": "0.8 Å into the amorphous Al₂O₃ from interface 1", "bonds_angstrom": {"Al136": 1.75, "Al134": 1.792, "Al124": 1.86}, "bond_angles_degrees": [95, 98, 133], "iao_charge": -0.92, "parts_of_PBEsol's_shift_eV": {"initial_state": -0.2, "final_state": 1.56}}, {"atom": "O196", "place": "2.0 Å into the amorphous Al₂O₃ from interface 1", "bonds_angstrom": {"Al104": 1.692, "Al130": 1.741}, "bond_angles_degrees": [143], "iao_charge": -0.96, "O 1s shift, eV": {"HSE06": 0.0, "r²SCAN": -0.03, "PBEsol": -0.02}, "parts_of_PBEsol's_shift_eV": {"initial_state": -1.6, "final_state": 1.58}}, {"atom": "O149", "place": "5.7 Å into the amorphous Al₂O₃ from interface 1", "bonds_angstrom": {"Al137": 1.795, "Al112": 1.808, "Al127": 2.053, "Al142": 2.167}, "iao_charge": -0.88, "O 1s shift, eV": {"HSE06": 1.85, "r²SCAN": 1.81, "PBEsol": 1.78}, "parts_of_PBEsol's_shift_eV": {"initial_state": -0.03, "final_state": 1.81}}, {"atom": "O155", "place": "6.1 Å into the amorphous Al₂O₃ from interface 2", "bonds_angstrom": {"Al125": 1.837, "Al127": 1.856, "Al126": 1.875}, "bond_angles_degrees": [102, 122, 133], "iao_charge": -0.88, "O 1s shift, eV": {"HSE06": 1.06, "r²SCAN": 1.01, "PBEsol": 1.02}, "parts_of_PBEsol's_shift_eV": {"initial_state": -0.74, "final_state": 1.76}}, {"atom": "O218", "place": "4.6 Å into the amorphous Al₂O₃ from interface 2", "bonds_angstrom": {"Al103": 1.736, "Al144": 1.757, "Al133": 1.987}, "bond_angles_degrees": [106, 123, 126], "iao_charge": -0.9, "O 1s shift, eV": {"HSE06": 1.48, "r²SCAN": 1.44, "PBEsol": 1.41}, "parts_of_PBEsol's_shift_eV": {"initial_state": -0.51, "final_state": 1.92}}, {"atom": "O154", "place": "3.6 Å into the amorphous Al₂O₃ from interface 2", "bonds_angstrom": {"Al113": 1.811, "Al118": 1.853, "Al141": 1.927, "Al146": 2.028}, "iao_charge": -0.86, "O 1s shift, eV": {"HSE06": 2.33, "r²SCAN": 2.28, "PBEsol": 2.23}, "parts_of_PBEsol's_shift_eV": {"initial_state": 0.43, "final_state": 1.8}}, {"atom": "O182", "place": "1.6 Å into the amorphous Al₂O₃ from interface 2", "bonds_angstrom": {"Al115": 1.788, "Al102": 1.802, "Al116": 1.99}, "bond_angles_degrees": [93, 113, 123], "iao_charge": -0.91, "O 1s shift, eV": {"HSE06": 1.05, "r²SCAN": 0.98, "PBEsol": 1.0}, "parts_of_PBEsol's_shift_eV": {"initial_state": -0.61, "final_state": 1.61}}, {"atom": "O91", "place": "2.9 Å into the SnO from interface 2", "bonds_angstrom": {"Sn13": 2.188, "Sn4": 2.212, "Sn10": 2.224, "Sn3": 2.25}, "iao_charge": -0.84, "O 1s shift, eV": {"HSE06": -0.11, "r²SCAN": -0.1, "PBEsol": -0.08}, "parts_of_PBEsol's_shift_eV": {"initial_state": -0.12, "final_state": 0.04}}], "agreement_of_the_functionals_on_those_shifts": {"margin": 0.1, "all methods": {"on_each_atom's_sign": {"agree": 6, "disagree": 0, "too_close_to_tell": 3}, "on_each_pair's_order": {"agree": 31, "disagree": 0, "too_close_to_tell": 5}}, "r²SCAN against HSE06": {"on_each_atom's_sign": {"agree": 6, "disagree": 0, "too_close_to_tell": 3}, "on_each_pair's_order": {"agree": 32, "disagree": 0, "too_close_to_tell": 4}, "mean_difference": -0.0356, "mean_absolute_difference_as_percent_of_the_mean_size": 3.9, "mean_absolute_difference_in_changes_between_atoms_as_percent_of_their_mean_size": 3.1}, "PBEsol against HSE06": {"on_each_atom's_sign": {"agree": 6, "disagree": 0, "too_close_to_tell": 3}, "on_each_pair's_order": {"agree": 31, "disagree": 0, "too_close_to_tell": 5}, "mean_difference": -0.0433, "mean_absolute_difference_as_percent_of_the_mean_size": 4.8, "mean_absolute_difference_in_changes_between_atoms_as_percent_of_their_mean_size": 4.6}}, "PBEsol's initial-state shifts of all the O atoms, with no hole": [{"layer": "SnO", "bonded_to": "four Sn", "atoms": 48, "mean_eV": -0.01, "range_eV": [-0.19, 0.23]}, {"layer": "amorphous Al₂O₃", "bonded_to": "two Al", "atoms": 7, "mean_eV": -1.62, "range_eV": [-2.36, -1.22]}, {"layer": "amorphous Al₂O₃", "bonded_to": "three Al", "atoms": 61, "mean_eV": -0.5, "range_eV": [-1.45, 0.4]}, {"layer": "amorphous Al₂O₃", "bonded_to": "four Al", "atoms": 7, "mean_eV": -0.05, "range_eV": [-0.74, 0.43]}], "median minutes for one hole on 32 CPUs, with each functional starting from the last one's orbitals": {"PBEsol": 3.1, "r²SCAN": 3.5, "HSE06": 24.6}, "run_times": ["single points of the ground state in VASP, in PBEsol, then r²SCAN, then HSE06 (221 atoms): 3,734 s on 32 vCPUs (AMD EPYC).", "single points with a core hole in VASP, in PBEsol, then r²SCAN, then HSE06, 9 runs (221 atoms): 1,479 to 2,681 s each on 32 vCPUs (AMD EPYC)."]}